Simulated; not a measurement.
{"formula": "NiIr3", "space_group": "C2/m", "property": "Mössbauer parameters", "of": {"nucleus": "193Ir"}, "method": {"name": "r²SCAN", "program": "dft", "known_error": "These runs use the DFT code's usual PAW data, as the ground state did."}, "notes": ["The hyperfine field rests on the calculated magnetic order, leaves out its orbital and dipolar parts, which can be as large, and isn't given as a value. It has hardly been tested at this nucleus, and may be several times off.", "Spin–orbit coupling is left out, which can move the gradients at and beside Ir. In our tests it moved some heavy elements' by next to nothing, and Bi's in Bi₂Se₃ by over half.", "The gradients are those of the magnetic state, whose order, uneven filling of the orbitals or slight distortion can give a site a gradient or an asymmetry that the structure's symmetry forbids.", "The remaining notes are on the crystal's structure and ground state.", "r²SCAN can give a metal moments that are too large, or that the real one lacks, and can choose the wrong order."], "values": {"sites": {"Ir1": {"isomer_shift_mm_per_s": 0.24, "quadrupole_splitting_mm_per_s": 0.84, "Vzz_1e21_V_per_m2": 5.32, "asymmetry": 0.39, "Vzz_axis": "at 31° to its shortest bond (to Ir)", "contact_hyperfine_field_T": null}, "Ir2": {"isomer_shift_mm_per_s": 0.43, "quadrupole_splitting_mm_per_s": 0.44, "Vzz_1e21_V_per_m2": 2.88, "asymmetry": 0.02, "Vzz_axis": "at 87° to its shortest bond (to Ir)", "contact_hyperfine_field_T": null}}, "mean_isomer_shift_mm_per_s": 0.37}, "structure": {"cell": {"a": 8.807, "b": 2.696, "c": 4.607, "beta": 100.17}, "sites": [["Ni", "2a", 0, 0, 0], ["Ir", "2d", 0, 0.5, 0.5], ["Ir", "4i", 0.2496, 0, 0.7536]], "relaxed_in": "r²SCAN", "starting_structure": "a calculated one from the Alexandria database"}, "ground_state": {"method": "r²SCAN", "program": "dft", "energy_above_hull_meV_per_atom": 18, "magnetic_order": "ferromagnetic"}, "notes_on_the_results": {"notes": ["The parameters are for atoms at rest. Velocities are for the γ ray of 73 keV. The splitting has the sign of eQVzz, for the ground level's tabulated quadrupole moment Q of +751 mb (Stone, IAEA, INDC(NDS)-0833, 2021). A site's number counts its element's sites in the structure's order.", "At Ir1 the calculation gives a contact hyperfine field of −24.7 T, counted as positive along the crystal's net spin moment.", "At Ir2 the calculation gives a contact hyperfine field of −5.7 T, counted as positive along the crystal's net spin moment.", "By Löwdin's projections in the DFT code, Ir1's d orbitals hold 7.89 electrons, and dxy + dx²−y² − (dxz + dyz)/2 − dz² is +0.16, with z along the axis of Vzz; Ir2's d orbitals hold 7.90 electrons, and dxy + dx²−y² − (dxz + dyz)/2 − dz² is −0.09, with z along the axis of Vzz. These counts move charge from anions to cations, so they compare only between sites with like neighbours, and to about 0.03 electron. A positive imbalance makes Vzz more positive, but uneven p orbitals, which aren't counted, often outweigh it.", "The isomer shift is against Ir metal, from the density at the nucleus by a straight line that is fitted to the measured shifts of 7 sites. So few sites make the known error itself unsure, and five of them are complex ions, which we calculated in salts of our own choice."]}, "run_times": {"this_property": ["r²SCAN single point with electric field gradients (4 atoms, 19,000 k-points, spin-polarised): 2.7 min on 16 vCPUs (Intel Xeon).", "r²SCAN single point with electric field gradients on a coarser k-mesh as a check (4 atoms, 7,776 k-points, spin-polarised): 2.4 min on 16 vCPUs (Intel Xeon).", "r²SCAN single point (4 atoms, 4,704 k-points, spin-polarised): 74 s on 16 vCPUs (AMD EPYC).", "Together these used 1.7 vCPU-hours."]}}